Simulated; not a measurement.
{"formula": "RbNbO3", "space_group": "P4mm", "property": "point defect", "of": {"defect": "Cl on O's site", "site": ["O", "1b", 0.5, 0.5, 0.1854]}, "method": {"name": "HSE06 supercell at one k-point, with the atoms held where r²SCAN left them after a search in PBEsol, and corrected for its size", "program": "VASP 6.6.1, with our DFT code for the band gap and the permittivities, and pydefect 0.10.1 for the correction"}, "notes": ["Only the nearest neighbours are listed, so longer bonds may be left out.", "In such a compound of Nb, HSE06's gap may be too wide as well as too narrow, and the levels' depths err with it.", "The remaining notes are on the crystal's structure and ground state.", "The measured crystal that matches it was made under high pressure, and may be only metastable at normal pressure.", "A real form can lie above another if it is made at high pressure or temperature. DFT can also misrank two forms, as r²SCAN puts rutile above anatase, and hcp Co above bcc.", "The gap in r²SCAN is typically 20 to 30% too narrow, by our tests."], "caution": "Some of these results are doubtful; see the notes after them.", "values": {"host_band_gap_eV": 3.06, "stable_charges": [1, 0], "further_charges_may_be_stable": true, "transition_levels": [{"charges": "+1/0", "above_valence_band_eV": null, "below_conduction_band_eV": null}]}, "structure": {"cell": {"a": 3.837, "c": 5.506}, "sites": [["Rb", "1a", 0, 0, 0], ["Nb", "1b", 0.5, 0.5, 0.5083], ["O", "1b", 0.5, 0.5, 0.1854], ["O", "2c", 0.5, 0, 0.5974]], "relaxed_in": "r²SCAN", "starting_structure": "a measured one from the Crystallography Open Database"}, "ground_state": {"method": "r²SCAN", "program": "our DFT code", "energy_above_hull_meV_per_atom": 19, "magnetic_order": "none"}, "notes_on_the_results": {"notes": ["Charges from +1 to −1 were calculated, in a supercell of 50 atoms whose images lie 10.2 Å apart. There, at one mean-value k-point, away from Γ, VASP relaxed ten defect structures with PBEsol, and then, with r²SCAN, the best at each charge that the defect held. A relaxation stops, often at its first step in the second functional, once it is predicted to gain under 4 meV more in the first or 8 meV in the second, and that gain is counted. One that runs out of steps may have up to 50 meV left. The size correction (after Kumagai and Oba) uses a static permittivity of 6 to 42 by axis. Of two sites it is on the one that is lowest at a charge of +1, by 0.20 eV in PBEsol. Its other charges were started only there, and on another site its levels may differ.", "VASP then ran HSE06 on two of the defect's structures and on the perfect cell, with the atoms held. Those are the states that were stable in r²SCAN or might become so, and the hybrid hasn't tested any other charge. The valence-band top is the perfect cell's highest level, moved by r²SCAN's step from its k-point to the true top, and the gap of 3.1 eV is HSE06's by our DFT code.", "As the Fermi level rises through the gap, the defect's charge goes from +1 to 0. (+1/0) isn't settled: at a charge of 0, not every starting structure settled in the search for a distortion that traps its electron. It isn't known whether the defect can turn negative.", "Counting from the valence-band top, the study from r²SCAN's energies, in the same gap, has (+1/0) not settled.", "At a charge of +1, it has 1 Nb at 2.33 Å and 4 Rb at 3.02 Å, where O had 1 Nb at 1.78 Å and 4 Rb at 2.90 Å.", "In HSE06 some of the charge is in a band at a charge of 0, so that state is left out.", "At a charge of −1 the extra electrons spread widely from each of the search's usual starting structures that settled in PBEsol, whose conduction band lies too low. So three distorted starting structures were relaxed again at a k-point where that band lies 1.02 eV higher. None gave a settled structure with those electrons localised in the gap. A DX centre isn't ruled out.", "These further numbers aren't settled. A state at a charge of 0 isn't counted, since some of the charge is in a band. If it is counted, then by HSE06's own states, at +1 and 0, (+1/0) lies 0.85 eV below the conduction-band bottom. The energy of so spread an electron depends on the cell. At its one k-point, the perfect crystal's lowest empty level lies 0.00 eV above the conduction-band bottom, and the electron gains up to 0.16 eV by exchange with itself.", "The remaining notes are on the crystal's structure and ground state.", "The crystal's relaxation moved far from the starting structure.", "Its volume ends 17% larger and its cell's c ends 28% longer than in the measured structure from which it began, which is beyond the usual error.", "The crystal lies 19 meV per atom above another structure of this formula, a measured one (COD 1530739) in space group P-1."], "on_the_method": {"known_error": "Twenty donors' levels were 0.13 eV from measured ones on average, but the eight deeper than 0.1 eV were 0.3 off and the worst 1.2."}}, "run_times": {"this_property": ["Our DFT code, r²SCAN single point (5 atoms, 100 k-points): 6 s on 4 vCPUs (Intel Xeon).", "Our DFT code, HSE06 single point with band energies (5 atoms, 108 k-points, bands at 2 k-points): 11 s on 16 vCPUs (AMD EPYC).", "Our DFT code, r²SCAN single point with band energies (5 atoms, 216 k-points, bands at 4 k-points): 11 s on 4 vCPUs (Intel Xeon).", "Our DFT code, r²SCAN DFPT Γ-point phonons, permittivity and Born charges with their ground state (5 atoms, 100 k-points, further k-points of its own for the field's response): 63 s on 4 vCPUs (Intel Xeon).", "pydefect, finite-size charge corrections, 13 runs: 1 to 4 s each on 4 vCPUs, summing to 29 s.", "Its runs, timed or not, include those on the perfect crystal, and the semilocal search for the defect's structures."]}}